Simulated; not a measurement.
{"formula": "CaCu2O4", "space_group": "I4_1/a", "property": "orbital make-up of the electronic states", "method": {"name": "r²SCAN, with Löwdin's projections of the states", "program": "our DFT code", "known_error": "In our tests on 61 crystals, our DFT code and VASP agreed within 0.05 eV on a centre and 1 point on a share nine times in ten, but another choice of orbitals often changes a share by 10 to 60% of itself, and typically moves a centre by 0.1 eV, or by 0.3 for an early metal's d and 0.7 for a metal's p."}, "notes": ["Our DFT code projects the states on free atoms' orbitals, made orthogonal by Löwdin's method, and our own script averages over energy, so counts and shares are approximate.", "A shell's centre is the mean energy of the middle 80% of its filled states, over all its element's atoms, and its marks are the means around their 10% and 90% points. Its count includes its share of the bonds, so a formally empty shell has one too.", "What a shell has below the lowest energy that is counted, as in the 2s bands of N, O and F, is left out, so its count can be short.", "Energies are from the valence-band top, and states are counted down to −12 eV. A shell may have gaps between its marks, so its centre is a mean and needn't be a level. Weight in a distant band can pull a mark far out, and the centre too.", "The shares of the highest filled and the lowest empty state are means over any states that are degenerate with them. Those within 0.3 eV can differ, since a flatter band nearby can outweigh that state.", "The rest of the states lies in shells that aren't named, such as most elements' outer s, or in no orbital, as between the atoms. Most metals' empty p shells aren't projected on, so their neighbours' counts and shares take in part of that weight.", "The empty d shell of Ca is projected on for the shares, and not for the counts.", "The d shell of Ca is wide enough to take in part of the neighbours' states, so its weight in the filled states can be too high.", "The remaining notes are on the crystal's structure and ground state.", "In our tests on oxides and fluorides of Cu or Ag that is beyond divalent, the gap in r²SCAN was typically 45 to 65% narrower than HSE06's, which may itself be too wide."], "caution": "The crystal's structure or ground state is in some doubt; see the notes after the results.", "values": {"filled_shells": {"Cu 3d": {"electrons_per_atom": 9.0, "centre_eV": -2.93, "lower_mark_eV": -5.2, "upper_mark_eV": -0.9}, "O 2p": {"electrons_per_atom": 5.0, "centre_eV": -2.54, "lower_mark_eV": -5.3, "upper_mark_eV": -0.4}}, "shares_within_0.3_eV_of_the_valence_band_top_percent": {"O 2p": 74, "Cu 3d": 22, "Ca 3d": 2, "the rest": 2}, "shares_within_0.3_eV_of_the_conduction_band_bottom_percent": {"O 2p": 51, "Cu 3d": 40, "Ca 3d": 3, "the rest": 6}, "shares_of_the_highest_filled_state_percent": {"O 2p": 79, "Cu 3d": 18, "Ca 3d": 2, "the rest": 1}, "shares_of_the_lowest_empty_state_percent": {"O 2p": 48, "Cu 3d": 42, "Ca 3d": 4, "the rest": 6}}, "structure": {"origin_choice": 2, "cell": {"a": 5.705, "c": 9.392}, "sites": [["Ca", "4a", 0, 0.25, 0.125], ["Cu", "8d", 0, 0, 0.5], ["O", "16f", 0.1423, 0.0247, 0.3257]], "relaxed_in": "r²SCAN", "starting_structure": "a calculated one from the Materials Project"}, "ground_state": {"method": "r²SCAN", "program": "our DFT code", "energy_above_hull_meV_per_atom": 0, "magnetic_order": "none"}, "notes_on_the_results": {"notes": ["The remaining notes are on the crystal's structure and ground state.", "Learned potentials relaxed some other structures of this formula and put them higher, and DFT didn't calculate them, so one may still be lower."]}, "run_times": {"this_property": ["Our DFT code, r²SCAN single point with density of states, 2 runs (14 atoms, 6×6×6 k-mesh, 12×12×12 k-mesh for the density of states): 10 to 19 s each on 16 vCPUs (AMD EPYC).", "Of these, the runs added for the analysis of the shells used 2.7 vCPU-minutes.", "Of these, the runs added for the analysis of the band edges used 5.1 vCPU-minutes."]}}